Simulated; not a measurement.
{"formula": "Ni9Ga2Sb", "space_group": "P4/mmm", "property": "relaxed structure and formation energy", "method": {"name": "r²SCAN", "program": "dft", "known_error": "On magnetic metals in our tests, it missed measured formation enthalpies by 0.08 eV per atom and volumes by 2% on average. Its competing phases and elements may have used any of our builds. Put on one zero, their energies agreed within 0.13 meV per atom in nine of ten, but about one magnetic run in fifty ended in another state."}, "notes": ["A learned potential took the relaxation's first steps, and DFT finished it. No distortion of lower symmetry was looked for, except any that an order of spins or orbitals brings, so the crystal may be unstable against one.", "The values with spin–orbit coupling rest on a further run, with no atom moved and the spins started along c. All the others leave it out.", "The hull is built from a list of measured and predicted phases of these elements, in the same method. Most of those were relaxed by a learned potential and then loosely by DFT, which in a few left the potential's cell as it was.", "In our tests the cohesive energies of 22 transition metals missed by 0.4 eV per atom on average, and a compound carries its elements' errors in proportion.", "The states at the Fermi level are averaged over about 0.1 eV.", "A label such as Ni1 counts that element's sites, in the structure's order.", "Our list of phases has no other structure of this formula, so none was compared."], "caution": "Some of these results are doubtful; see the notes after them.", "values": {"formation_energy_eV_per_atom": -0.224, "energy_above_hull_meV_per_atom": 4, "cohesive_energy_eV_per_atom": 4.4, "band_gap_eV": 0.0, "states_at_fermi_level_per_eV_per_atom": 0.46, "unenhanced_sommerfeld_coefficient_mJ_per_K2_per_mol_of_atoms": 1.09, "density_g_per_cm3": 9.45, "volume_Å3_per_atom": 11.56, "magnetic_order": "antiferromagnetic", "kind_of_order_is_decided_in_this_method": false, "net_moment_μB_per_formula_unit": 0.0, "formation_energy_with_spin_orbit_eV_per_atom": -0.223, "band_gap_with_spin_orbit_eV": 0.0, "states_at_fermi_level_with_spin_orbit_per_eV_per_atom": 0.46, "dimensions_of_bonding": 3, "is_polar": false, "nearest_neighbours_Å": {"Ni–Ga": 2.49, "Ni–Ni": 2.49, "Ni–Sb": 2.55}, "neighbours": {"Ni1": "4 Sb at 2.55 Å and 8 Ni at 2.61 Å [cuboctahedron]", "Ni2": "4 Ga at 2.49 Å and 8 Ni (4 at 2.50 and 4 at 2.55 Å) [cuboctahedron]", "Ni3": "8 Ni (4 at 2.49 and 4 at 2.50 Å) and 4 Ga at 2.55 Å [cuboctahedron]", "Ni4": "8 Ni (2 at 2.49, 4 at 2.55 and 2 at 2.61 Å), 2 Ga at 2.51 Å and 2 Sb at 2.61 Å [cuboctahedron]", "Ga": "12 Ni (4 at 2.49, 4 at 2.51 and 4 at 2.55 Å) [cuboctahedron]", "Sb": "12 Ni (4 at 2.55 and 8 at 2.61 Å) [cuboctahedron]"}, "shortest_distances_of_other_pairs_Å": {"Ga–Ga": 3.44, "Sb–Sb": 3.6, "Ga–Sb": 3.64}, "lowest_mixture_of_other_formulas": [{"formula": "Ni3Ga", "space_group": "Pm-3m", "share_of_atoms": 0.667, "formation_energy_eV_per_atom": -0.278, "structure_is_from": "the Materials Project"}, {"formula": "NiSb", "space_group": "P6_3/mmc", "share_of_atoms": 0.167, "formation_energy_eV_per_atom": -0.255, "structure_is_from": "the Materials Project"}, {"formula": "Ni", "share_of_atoms": 0.167}], "energy_above_that_mixture_meV_per_atom": 4}, "structure": {"cell": {"a": 3.599, "c": 10.712}, "sites": [["Ni", "1a", 0, 0, 0], ["Ni", "2e", 0, 0.5, 0.5], ["Ni", "2g", 0, 0, 0.3375], ["Ni", "4i", 0, 0.5, 0.1764], ["Ga", "2h", 0.5, 0.5, 0.3395], ["Sb", "1c", 0.5, 0.5, 0]], "relaxed_in": "r²SCAN", "before_relaxation": {"source": "a calculated one from the Alexandria database", "space_group": "P4/mmm", "cell": {"a": 3.646, "c": 10.817}, "sites": [["Ni", "1a", 0, 0, 0], ["Ni", "2e", 0, 0.5, 0.5], ["Ni", "2g", 0, 0, 0.337], ["Ni", "4i", 0, 0.5, 0.1757], ["Ga", "2h", 0.5, 0.5, 0.3397], ["Sb", "1c", 0.5, 0.5, 0]]}}, "notes_on_the_results": {"notes": ["The formation energy is relative to ferromagnetic fcc Ni, α-Ga and rhombohedral Sb.", "The relaxed crystal is itself among the listed phases, one from Alexandria.", "The magnetic order is undecided, since the lowest states are too close to rank with confidence. DFT often gives a metal weak moments that the real one lacks, so this one's may not be real."]}, "run_times": {"relaxation_and_ground_state": ["The learned potential PET-OMat, first guess at the structure, which DFT may not use (12 atoms): 8 s on 4 vCPUs (AMD EPYC).", "r²SCAN single point, 7 runs (12 atoms): from 11 s (324 k-points, light settings) to 52 s (384 k-points, spin-polarised, light settings) on 4 vCPUs, summing to 3.6 min.", "r²SCAN single point, 10 runs (spin-polarised): from 13 s (12 atoms, 324 k-points, light settings) to 68 s (24 atoms, 392 k-points) on 16 vCPUs (AMD EPYC), summing to 6.7 min.", "r²SCAN relaxation (12 atoms, 256 k-points, spin-polarised, 6 steps): 15 s on 16 vCPUs (AMD EPYC).", "r²SCAN single point, 3 runs (spin-polarised, light settings): from 68 s (12 atoms, 324 k-points) to 4.0 min (24 atoms, 200 k-points) on 16 vCPUs (AMD EPYC), summing to 7.4 min.", "r²SCAN single point with band energies (24 atoms, 392 k-points, bands at 100 k-points, spin-polarised): 69 s on 16 vCPUs (AMD EPYC).", "r²SCAN single point with density of states (24 atoms, 98 k-points, 784-point k-mesh for the density of states, spin-polarised): 40 s on 16 vCPUs (AMD EPYC).", "r²SCAN+SOC single point with density of states (24 atoms, 98 k-points, 784-point k-mesh for the density of states): 2.9 min on 16 vCPUs (AMD EPYC).", "Together these used 5.3 vCPU-hours."]}}